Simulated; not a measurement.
{"formula": "UAl3C3", "space_group": "P6_3/mmc", "property": "Bader charges", "method": {"name": "r²SCAN, with Bader's analysis of the density", "program": "our DFT code", "known_error": "In our tests on over 100 crystals, our DFT code's and VASP's mean charges of an element differed by 0.01 e in the median, and by about 0.3 e at most, in perchlorates, where our DFT code's match a calculation with all the electrons."}, "notes": ["Sites are numbered by element in the order of the structure's list, and are given only where an element's atoms differ by 0.05 e or more.", "A Bader charge is not an oxidation state: in a salt it's usually smaller, and in an alloy it also counts how the atoms share the space.", "Our own script averages the atoms' charges, and gives any maximum of the density on a bond between two like atoms of a non-metal or metalloid to those atoms.", "Electrons between the atoms, as in an electride, count as an atom's unless the density has a maximum there.", "The values leave out spin–orbit coupling.", "The remaining notes are on the crystal's structure and ground state.", "A partly filled 5f shell has several states in r²SCAN, and a calculation can end in one that is up to 0.1 eV per atom above the lowest, with another gap and another ranking of the magnetic orders. In our tests, r²SCAN's volumes for metals with moments on uranium ran from 4% too small to 7% too large. In our tests against measurement, r²SCAN bound uranium's carbides too weakly, by 0.05 to 0.3 eV per atom, and most where they have least carbon.", "DFT can miss strong correlation in the 5f bands of uranium, so the real states at the Fermi level may be quite different.", "r²SCAN can give a metal moments that are too large, or that the real one lacks, and can choose the wrong order."], "caution": "The crystal's structure or ground state is in some doubt; see the notes after the results.", "values": {"mean_charges_e": {"U": 1.53, "Al": 2.34, "C": -2.85}, "charges_of_unlike_sites_e": {"C1": -3.23, "C2": -2.66}, "mean_basin_volumes_Å3": {"U": 18.3, "Al": 4.4, "C": 18.7}}, "structure": {"cell": {"a": 3.394, "c": 17.573}, "sites": [["U", "2a", 0, 0, 0], ["Al", "2c", "1/3", "2/3", 0.25], ["Al", "4f", "1/3", "2/3", 0.6359], ["C", "2d", "1/3", "2/3", 0.75], ["C", "4f", "1/3", "2/3", 0.0967]], "relaxed_in": "r²SCAN", "starting_structure": "a calculated one from the Materials Project"}, "ground_state": {"method": "r²SCAN", "program": "our DFT code", "energy_above_hull_meV_per_atom": 0, "magnetic_order": "antiferromagnetic", "kind_of_order_is_decided_in_this_method": false}, "notes_on_the_results": {"notes": ["The remaining notes are on the crystal's structure and ground state.", "The crystal's relaxation began in space group P6_3mc with 14 atoms in the primitive cell, and ended within 0.03 Å of the higher symmetry of space group P6_3/mmc.", "The ground state's moments on uranium are the spins alone, without the orbital moments that spin–orbit coupling brings. The real moments on uranium, and their order, may be quite different, and in many such metals they vanish.", "The magnetic order is undecided, since the lowest states are too close to rank with confidence."]}, "run_times": {"this_property": ["Our DFT code, r²SCAN single point with Bader charges (14 atoms, 900 k-points, spin-polarised): 26 s on 16 vCPUs (AMD EPYC)."]}}